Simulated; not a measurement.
{"step": "SiH2I2* → SiHI2* + H*", "covered_by": "CO*, 4 in the cell, or 3.4 a nm²", "face": "CoSi(100)", "about": "Part of a network of reactions for the thermal atomic layer deposition of CoSi on itself. The slab was cut from the crystal at rev-vdW-DF2's lattice (a = 4.419 Å), and is 7.5 Å thick, with its lowest 50% of atoms held and Co and Si outermost. In rev-vdW-DF2 it had the lowest surface energy, by only 1 to 3%, of 29 endings of 6 low-index faces that aren't polar, each in its smallest cell, at chemical potentials midway between those of the film's equilibria with its two neighbouring solids. In rev-vdW-DF2's tests of this slab with Cl, CO and an adatom, a finer k-mesh than the energies' moved an energy of adsorption by up to 0.008 eV (0.5%), a wider cell (where the site was the same) by 0.005 eV (0.3%), and more held layers by 0.01 eV (0.7%), where the percentages are of those energies' mean size. The clean slab has no moment in rev-vdW-DF2, but r²SCAN+rVV10 has a magnetic state that is 20 meV an atom lower, which isn't used.", "method": "Plane-wave PAW DFT in our DFT code. rev-vdW-DF2 made the structures and vibrations, from starts that learned potentials proposed, and r²SCAN+rVV10, optB88-vdW and RPBE are single points on those structures. optB88-vdW is close kin to rev-vdW-DF2, so their agreement shows little. RPBE has no dispersion, so it binds large fragments too weakly, to the slab and to each other. A star marks what is adsorbed. Energies are electronic, with no zero-point energy unless they say so. PET-MAD ran with D3 dispersion. The slab is Co48Si48, with its lowest 48 atoms held, in a cell of 1.17 nm² by 25 Å, with a dipole correction. Its k-mesh is 2×2 shifted for structures and 3×3 for energies, which are extrapolated from a Gaussian smearing of 0.2 eV. Each energy had a search for lower electronic states. rev-vdW-DF2's also tested for a magnet, and the other methods have spin only where it found one. In a bond or a structure the slab's atoms are marked (s) and the layer's (l), and z is from the slab's highest atom under the layer alone. Atoms count as bonded within 1.22 times the sum of their covalent radii plus 0.1 Å, and hollows of different stacking aren't told apart. Wavenumbers are with the slab held still, so by the reduced mass the stretch of a bond to one of its atoms is too low, by up to about half where that atom is much the lighter. The layer is held still too, so the stretch of a heavy atom's bond to one of its light atoms can be several times too low. The layer's copies are spectators, and whatever the equation names is added to them. Every structure has that same count, which stay whole on the slab but are arranged anew, and its energy is taken against the layer alone, as its own search arranged it, which needn't be the lowest way. What is added can squeeze the spectators into the rest of a small cell, which can cost more than on a wide face at this coverage. Only a metal atom that is added, bare or in a complex, may bond to spectators, and not if one of its ligands is their like. Any other bond to one counts as another species, and so as another step. Whether such a layer would form, or last at a process's temperature, isn't tested here. Each reactant and product is at its lowest found, in a cell of its own with the whole layer. But SiH2I2* was sought by landing the free molecule, so a lower form may lie behind a barrier. A path may pass through such a form, and the values still count from the given one.", "the_layer_alone_in_rev-vdW-DF2": {"copies_by_their_bonds": {"C to 1 Co": 4}}, "search": "The learned potential PET-MAD began 18 scans and 40 guesses with the bonds half made, tried tops in 64 further arrangements of the spectators, and refined the lowest. DFT tried 2 of its lowest paths, and a lower one may exist. Moves between sites, of the spectators too, are taken to be faster than the step.", "known_errors": ["Against 15 barriers of small molecules on Ru, Rh, Ir and NiAl, derived from measurements (three are those of functionals that match molecular beams, one of them RPBE), the mean absolute error was 0.41 eV (46% of the mean size) in rev-vdW-DF2, 0.50 (55%) in r²SCAN+rVV10, 0.35 (39%) in optB88-vdW and 0.16 (18%) in RPBE. On average rev-vdW-DF2 put the 7 from the gas 0.56 eV (77%) too low, the 5 splittings on the surface 0.29 eV (31%) too low and the 3 recombinations 0.28 eV (22%) too high. In rev-vdW-DF2, 29 differences between them of over 0.2 eV (0.87 on average) were 58% off, and 86% had the right sign. So rev-vdW-DF2 missed our pass mark (0.2 eV and 25%, with differences under 50% off and 85% right in sign). RPBE met it. Trends between faces are barely tested. No measured case had a halogen, a precursor or a large ligand, or was on Mo or a silicide.", "That check is of clean faces. Among spectators only two values were checked, water's binding among O on Ru and CO's barrier to burning among O on Rh (with 0.44 of a layer, against the measured 0.5), and the mean absolute error was 0.18 eV (20% of the mean size) in rev-vdW-DF2, 0.33 (37%) in r²SCAN+rVV10, 0.18 (21%) in optB88-vdW and 0.27 (30%) in RPBE. These are too few for a pass.", "A lower arrangement may exist. A fragment that is no step's reactant has seldom had such a start.", "Of 161 random states and tops on covered faces, a search twice as long from another seed found one lower by over 0.1 eV for 29 (18%), by 1.12 eV at most, and only a higher one for 25. It found one for 1 of the 2 that had none.", "In 14 random cases with no spin in the narrower cells, VASP's r²SCAN+rVV10 gave the saddles' heights over their two ends within 0.008 eV of this program's on average (1.0% of their mean size), and 0.04 eV at worst."], "outcome": "The top is a saddle that was converged on DFT's forces, with a negative curvature along its mode. DFT relaxations from its two sides gave the structures before and after it. Those could stop at 0.05 eV/Å, so either may be a shelf and no true minimum.", "top_above_the_reactants_eV": {"covered": {"rev-vdW-DF2": 0.25, "r²SCAN+rVV10": 0.27, "optB88-vdW": 0.27, "RPBE": 0.23, "range": "0.04 eV, 16% of their mean size (0.02 eV without RPBE)"}, "clean": {"rev-vdW-DF2": 0.61, "r²SCAN+rVV10": 0.73, "optB88-vdW": 0.56, "RPBE": 0.61}}, "top_above_the_free_molecule_eV": {"covered": {"rev-vdW-DF2": -2.12, "r²SCAN+rVV10": -2.34, "optB88-vdW": -2.07, "RPBE": -0.87, "range": "1.47 eV, 79% of their mean size (0.27 eV without RPBE)", "signs": "agree"}, "clean": {"rev-vdW-DF2": -1.89, "r²SCAN+rVV10": -2.0, "optB88-vdW": -1.84, "RPBE": -0.61}}, "top_above_the_products_eV": {"covered": {"rev-vdW-DF2": 0.25, "r²SCAN+rVV10": 0.3, "optB88-vdW": 0.22, "RPBE": 0.25, "range": "0.08 eV, 31% of their mean size (0.08 eV without RPBE)"}, "clean": {"rev-vdW-DF2": 0.84, "r²SCAN+rVV10": 1.01, "optB88-vdW": 0.65, "RPBE": 0.77}}, "reaction_energy_eV": {"covered": {"rev-vdW-DF2": 0.0, "r²SCAN+rVV10": -0.02, "optB88-vdW": 0.05, "RPBE": -0.02, "range": "0.07 eV, of values near zero (0.07 eV without RPBE)", "signs": "too near zero to tell"}, "clean": {"rev-vdW-DF2": -0.23, "r²SCAN+rVV10": -0.28, "optB88-vdW": -0.1, "RPBE": -0.15}}, "rise_of_the_top_from_the_clean_face_eV": {"rev-vdW-DF2": -0.23, "r²SCAN+rVV10": -0.34, "optB88-vdW": -0.23, "RPBE": -0.27, "range": "0.11 eV, 41% of their mean size (0.11 eV without RPBE)", "signs": "agree"}, "entrance": "PET-MAD pressed the molecule through the layer onto the slab and lifted it off in several ways, and DFT relaxed only the highest point of the lowest one or two, with the height of its centre held and springs that keep its bonds from stretching far, which can raise it. A point whose layer then moved by over 0.8 Å is passed over, so the easiest way in may be lower. It lay 3.0 Å from the slab, and at -0.60 eV against the free molecule in rev-vdW-DF2. So no clear barrier over the gas was seen, but the potential may hide one further in.", "rates": {"about": "By transition-state theory, at kT/h over the highest in free energy of the top and the two sides, with no tunnelling, diffusion or count of equivalent paths. Where two fragments meet, a constant is per site, and is to be multiplied by both coverages. The adsorbate's atoms vibrate harmonically on a rigid slab, with imaginary modes and those under 50 cm⁻¹ raised to that, which understates the entropy of what is loosely bound. They leave out the layer's own vibrations and the entropy of its arrangements.", "°C": [200, 300, 400], "forward": {"rev-vdW-DF2_zero_point_change_to_the_top_eV": -0.06, "rev-vdW-DF2_prefactor_over_the_top_at_300_°C_per_s": "1.1e+13", "log10_rate_constant_per_s": {"rev-vdW-DF2": [10.9, 11.4, 11.7], "r²SCAN+rVV10": [10.7, 11.1, 11.5], "optB88-vdW": [10.7, 11.1, 11.5], "RPBE": [11.2, 11.5, 11.8], "range": [0.5, 0.4, 0.3], "range_without_RPBE": [0.2, 0.3, 0.2]}}, "backward": {"rev-vdW-DF2_zero_point_change_to_the_top_eV": -0.01, "rev-vdW-DF2_prefactor_over_the_top_at_300_°C_per_s": "1.2e+13", "log10_rate_constant_per_s": {"rev-vdW-DF2": [10.5, 11.0, 11.3], "r²SCAN+rVV10": [9.9, 10.5, 10.9], "optB88-vdW": [10.8, 11.2, 11.5], "RPBE": [10.4, 10.9, 11.3], "range": [0.9, 0.7, 0.6], "range_without_RPBE": [0.9, 0.7, 0.6]}}, "from_the_gas": {"about": "Of an ideal gas that is trapped at every collision, and then either leaves or takes this step, on 15 sites a nm². It assumes a free way to where the path begins, which may be a ready hole in the layer, so the real chance may be orders of magnitude lower.", "collisions_per_site_and_s_at_10_Pa": [4800.0, 4400.0, 4000.0], "log10_chance_per_collision_if_the_way_in_is_free": {"rev-vdW-DF2": [0.0, 0.0, 0.0], "r²SCAN+rVV10": [0.0, 0.0, 0.0], "optB88-vdW": [0.0, 0.0, 0.0], "RPBE": [0.0, 0.0, 0.0], "range": [0.0, 0.0, 0.0], "range_without_RPBE": [0.0, 0.0, 0.0]}}}, "in_rev-vdW-DF2": {"apart": {"SiH2I2*": "Si to 1 Co; H to 1 Co; I to 1 Co", "H*": "H to 1 Co and 1 Si", "SiHI2*": "Si to 1 Co and 1 Si; H to 1 Co; I to 1 Co"}, "along_the_path": {"before": {"eV_against_the_top_on_the_structures_mesh": -0.24, "parting_Si2–H3_Å": 1.88, "bonded": "Si to 1 Co; H to 1 Co; I to 1 Co"}, "top": {"eV_against_the_top_on_the_structures_mesh": 0.0, "parting_Si2–H3_Å": 2.6, "bonded": "Si to 1 Co; H to 1 Co; I to 1 Co"}, "after": {"eV_against_the_top_on_the_structures_mesh": -0.03, "parting_Si2–H3_Å": 2.81, "bonded": "Si to 1 Co; H to 2 Co; I to 1 Co"}}, "at_the_top": {"bonds_to_the_slab_Å": {"Si2–Co(s)": [2.22], "H3–Co(s)": [1.56], "I5–Co(s)": [2.6]}, "own_bonds_Å": {"I1–Si2": 2.48, "Si2–H4": 1.5, "Si2–I5": 2.71}, "bader_charge_e": -0.19, "bader_charges_e": {"I1": -0.46, "Si2": 1.4, "H3": -0.23, "H4": -0.62, "I5": -0.28}, "work_function_eV": {"the_layer_alone": 5.53, "with_it": 5.54}, "wavenumbers_cm-1": "415i 22 32 40 69 87 110 214 262 368 554 637 706 1647 2065", "to_the_nearest_spectators_Å": ["H4–C(l) 3.21", "I1–O(l) 3.63", "H3–C(l) 3.68"], "structure_Å": "I1 0.00 0.00 3.86; Si2 -1.67 0.41 2.07; H3 0.40 1.07 0.66; H4 -2.62 1.36 2.74; I5 -3.36 -1.68 2.40; Co(s) -0.96 0.73 -0.01; Co(s) -4.06 -2.30 -0.02; C(l) -3.95 4.11 1.75; O(l) 2.69 -2.23 2.87; C(l) 2.28 4.05 1.75"}}, "notes": ["On the clean face, the Si–H distance is already 2.03 Å in the minimum before the saddle, which is past what counts as a bond. "], "doubts": ["Some of these results are doubtful; see the notes after them."], "notes_on_the_results": {"doubts": ["In rev-vdW-DF2 2 of 5 starts of SiH2I2* didn't stay as they were. The lowest of those became SiHI2* + H*, 0.14 eV above the given state, which may be short-lived.", "In rev-vdW-DF2 1 of 4 starts of SiH2I2* on the clean face didn't stay as they were. The lowest of those became SiHI2* + H*, 0.06 eV below the given state, which may be short-lived.", "On PET-MAD 35 of 112 starts of SiH2I2* on the clean face broke up, so it may split as it lands. Its state is only the lowest that stayed whole."]}, "run_times": ["a search for a fragment's layers with the learned potential PET-MAD (132 atoms): 5,881 s on 16 vCPUs (AMD EPYC).", "anneals by molecular dynamics, and relaxations with a learned potential, and not DFT (104 atoms): 109 s on one shared H100.", "relaxations with a learned potential, and not DFT (104 atoms): 1 s on one shared H100.", "rev-vdW-DF2 relaxation of a slab in our DFT code, 4 runs (104 atoms): 105 to 282 s each on 16 vCPUs (AMD EPYC).", "rev-vdW-DF2 single point on a slab in our DFT code, with a search for lower electronic states, 3 runs (104 to 109 atoms): 33 to 728 s each on 16 vCPUs (AMD EPYC, Intel Xeon).", "a search for a fragment's poses with the learned potential PET-MAD (101 atoms): 1,307 s on 16 vCPUs (AMD EPYC).", "a search for a step's saddles with the learned potential PET-MAD, 2 runs (101 to 109 atoms): 2,839 to 2,904 s each on 16 vCPUs (AMD EPYC).", "a search for a fragment's poses among spectators with the learned potential PET-MAD (109 atoms): 1,232 s on 16 vCPUs (AMD EPYC).", "rev-vdW-DF2 search for a saddle and its ends in our DFT code, with the learned potential PET-MAD choosing the steps (109 atoms): 723 s on 16 vCPUs (Intel Xeon).", "r²SCAN+rVV10 single point on a slab in our DFT code, with a search for lower electronic states, 2 runs (104 to 109 atoms): 169 to 232 s each on 16 vCPUs (AMD EPYC).", "optB88-vdW single point on a slab in our DFT code, with a search for lower electronic states, 2 runs (104 to 109 atoms): 50 to 113 s each on 16 vCPUs (AMD EPYC).", "RPBE single point on a slab in our DFT code, with a search for lower electronic states, 2 runs (104 to 109 atoms): 46 to 71 s each on 16 vCPUs (AMD EPYC).", "rev-vdW-DF2 force constants of an adsorbate by finite differences in our DFT code (109 atoms): 557 s on 16 vCPUs (AMD EPYC)."]}